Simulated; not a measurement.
{"formula": "LaMg3Zn2", "space_group": "C2/m", "property": "plasma frequency and Fermi velocity", "method": {"name": "r²SCAN", "program": "The DFT code and BoltzTraP2 26.3.1", "known_error": "In our tests on 28 metals, its plasma frequencies missed the measured ones by 13% in the median and were mostly too high, most of all in the magnets Fe and FeSn, at 1.7 and 2.6 times the measured."}, "notes": ["BoltzTraP2 interpolated the bands from 1679 irreducible k-points. The sums over the Fermi surface are at 300 K, without spin–orbit coupling. The plasma frequency is Drude's, unscreened. All electrons are taken to have one mean free path λ, which isn't calculated. Correlations that make electrons heavier are left out."], "structure": {"cell": {"a": 16.655, "b": 4.505, "c": 8.205, "beta": 116.62}, "sites": [["La", "4i", 0.148, 0, 0.0658], ["Mg", "4i", 0.0445, 0, 0.3712], ["Mg", "4i", 0.3144, 0, 0.5519], ["Mg", "4i", 0.4006, 0, 0.3036], ["Zn", "4i", 0.2007, 0, 0.7143], ["Zn", "4i", 0.4806, 0, 0.841]], "relaxed_in": "r²SCAN", "starting_structure": "a calculated one from the Alexandria database"}, "values": {"plasma_frequency_eV": 3.92, "rms_fermi_velocity_1e5_m_per_s": 4.68, "resistivity_times_mean_free_path_1e-16_ohm_m2": 16.1, "lowest_plasma_frequency_eV": 3.09, "highest_plasma_frequency_eV": 4.45, "resistivity_times_mean_free_path_along_best_axis_1e-16_ohm_m2": 12.0, "resistivity_times_mean_free_path_along_worst_axis_1e-16_ohm_m2": 23.7}, "ground_state": {"method": "r²SCAN", "program": "dft", "energy_above_hull_meV_per_atom": 31, "magnetic_order": "none"}, "notes_on_the_results": {"notes": ["The plasma frequency is 4.45 eV along b, 4.10 at 11° from the normal to the bc plane and 3.09 at 11° from c, with a root mean square of 3.92. On their own k-mesh, these sums have 0.62 states per eV and atom at the Fermi level.", "The resistivity times λ is 12.0 × 10⁻¹⁶ Ω m² along b, 16.3 at 7° from the normal to the bc plane and 23.7 at 7° from c, with a harmonic mean of 16.1."]}, "run_times": {"this_property": ["r²SCAN single point with band energies, 7 runs (12 atoms, 200 k-points): from 13 s (bands at 85 k-points) to 88 s (bands at 1,679 k-points) on 16 vCPUs (AMD EPYC), summing to 3.5 min.", "BoltzTraP2, band interpolation and Boltzmann transport, 4 runs (12 atoms, 9 bands): from 4 s (85 irreducible k-points) to 17 s (1,679 irreducible k-points) on 4 vCPUs (AMD EPYC), summing to 33 s.", "Together these used 58 vCPU-minutes."]}}